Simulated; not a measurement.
{"formula": "KGaNpO5", "space_group": "C2/c", "property": "refractive index and optical absorption", "method": {"name": "r²SCAN by independent particles, moved to HSE06's gap, without excitons, local fields, phonons or spin–orbit coupling", "program": "dft", "known_error": "We have no test on magnets, and in our tests on 54 other crystals with direct gaps over 1.2 eV, it missed the refractive index measured below the gap by 3% on average."}, "notes": ["In a magnet one shift for all transitions is crude, and those within an ion's own shell, which colour many such crystals, are missing. With Np, spin–orbit coupling could lower the edge by anything from almost nothing to about 1.2 eV, and no value from this spectrum is corrected for that. If p, d or f levels of Np form a band edge, spin–orbit coupling mixes them, which can brighten a weak or forbidden transition, though not one that parity forbids, and can shrink the spread between polarisations. r²SCAN misplaces the f levels of Np, so the transitions from or to them are unreliable.", "Spin–orbit coupling, which is left out, splits a partly filled f shell, and may change the gap and this spectrum markedly.", "The onsets share the error of HSE06's gap. We have no test on such magnets, and in our tests on four magnetic dioxides of actinides HSE06 missed the measured gap by 0.3 eV on average.", "The remaining notes are on the crystal's structure and ground state.", "A partly filled 5f shell has several states in r²SCAN, and a calculation can end in one that is up to 0.1 eV per atom above the lowest, with another gap and another ranking of the magnetic orders.", "The ground state's moments on neptunium are the spins alone, without the orbital moments that spin–orbit coupling brings. The real moments on neptunium, and their order, may be quite different, or they may vanish.", "r²SCAN puts the filled 5f levels of neptunium too high and the empty ones too low, so the real gap may be much wider than r²SCAN's, as it was by 1.5 to 2 eV in our tests of three dioxides.", "With spin–orbit coupling a gap in r²SCAN is usually too narrow, so it needn't be nearer the real one than the gap without.", "r²SCAN can choose the wrong magnetic order, or give one to a crystal that really has none."], "caution": "The crystal's structure or ground state is in some doubt; see the notes after the results.", "structure": {"cell": {"a": 7.291, "b": 9.544, "c": 7.936, "beta": 115.84}, "sites": [["K", "4e", 0, 0.3333, 0.25], ["Ga", "4e", 0, 0.6902, 0.25], ["Np", "4a", 0, 0, 0], ["O", "4e", 0, 0.0634, 0.25], ["O", "8f", 0.0889, 0.198, 0.6097], ["O", "8f", 0.2052, 0.4304, 0.9008]], "relaxed_in": "r²SCAN", "starting_structure": "a calculated one from the Alexandria database"}, "values": {"refractive_index_at_long_wavelengths": 1.96, "electronic_permittivity": 3.83, "refractive_index_at_589_nm": 2.02, "refractive_index_at_589_nm_by_polarisation": {"along a": 2.0, "along b": 2.01, "perpendicular to the ab plane": 2.04}, "birefringence_at_long_wavelengths": 0.036, "birefringence_at_589_nm": 0.041, "abbe_number": 22, "onset_of_direct_absorption_at_1_per_μm_eV": 4.3, "onset_above_band_gap_eV": 0.7, "onset_of_direct_absorption_at_10_per_μm_eV": 4.49, "direct_absorption_at_589_nm_per_μm": 0, "efficiency_of_an_ideal_solar_cell_0.5_μm_thick_by_direct_absorption_percent": 0.0}, "ground_state": {"method": "r²SCAN", "program": "dft", "energy_above_hull_meV_per_atom": 81, "magnetic_order": "antiferromagnetic"}, "notes_on_the_results": {"notes": ["Every transition is moved up by 1.73 eV, which makes the least direct gap 3.60 eV, as in HSE06. That is also its band gap.", "The transition across r²SCAN's least direct gap is forbidden or nearly so: its Kane energy 2|p|²/m is under 0.01 eV. No transition at that point up to 3.0 eV higher has a mean Kane energy of 1 eV.", "Direct absorption that is under 1 per μm, but can still matter in a thick piece, begins at the least direct gap of 3.60 eV.", "Some polarisation reaches 1 per μm at 4.25 eV, and at 4.34 eV all of them do, a spread of 0.10 eV. The first polarisation lies at 28° from a and the last at 53° from a, 82° apart.", "Up to 11 eV, the mean ε₂, smoothed by 0.1 eV, has peaks of 3.7 at 4.8 eV and 4.1 at 7.3 eV.", "The remaining notes are on the crystal's structure and ground state.", "The ground state's band edges weren't searched for again with spin–orbit coupling, so its gap with that may be too wide."]}, "run_times": {"this_property": ["HSE06 single point with band energies (32 atoms, 20 k-points, bands at 6 k-points, spin-polarised): 32 min on 16 vCPUs (Intel Xeon).", "HSE06 single point with band energies (32 atoms, 20 k-points, bands at 6 k-points, spin-polarised): 8.4 min on 32 vCPUs (Intel Xeon).", "PBEsol+U single point, 2 runs (32 atoms, 6 k-points, spin-polarised): 31 to 39 s each on 4 vCPUs (Intel Xeon).", "PBEsol+U search for the lowest filling of the orbitals (32 atoms, 6 k-points, spin-polarised, light settings): 33 s on 4 vCPUs (Intel Xeon).", "r²SCAN single point with independent-particle optics, 2 runs (32 atoms, 80 k-points, spin-polarised): 56 s (1 k-point for the optics, 95 empty bands) and 41 min (151 empty bands, k·p interpolation between the k-points) on 16 vCPUs (Intel Xeon).", "Together these used 24 vCPU-hours."]}}